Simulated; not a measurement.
{"material": "A free film of non-polar orthorhombic (Pbcn) ZrO2 with (100) faces, 6 layers of cations thick, at -1.5% biaxial strain, bare", "series": ["A free film of non-polar orthorhombic (Pbcn) ZrO2 with (100) faces, 6 layers of cations thick, bare. What changes is the strain.", "A free film of ZrO2 with faces that come from the fluorite cube's {100}, 6 layers of cations thick, at -1.5% biaxial strain, bare. What changes is the phase and its face.", "A free film of a compound in the phase non-polar orthorhombic (Pbcn) with (100) faces, 6 layers of cations thick, at -1.5% biaxial strain, bare. What changes is the compound."], "method": "Plane-wave PAW DFT in VASP 6.6.1, with static nuclei and a 600 eV cutoff, on a neutral periodic film of Zr12O24 with 14 Å of vacuum and a dipole correction. It was cut from the crystal's r²SCAN+rVV10 structure (indexed on a cell of 5.029, 5.615 and 5.183 Å at 90.0°, 90.0° and 90.0°), with a face of 5.105 × 5.531 Å at 90.0°. Energies are on a 2×2 k-mesh that is shifted off Γ. Levels are on a 2×2 one with Γ, which can miss a band's edge, and so are HSE06's energies, as differences from r²SCAN+rVV10's. One-shot HSE06 is HSE06's energy and levels on r²SCAN+rVV10's orbitals, without self-consistency. There is no vibrational energy, substrate or electrode. The learned potential PET-MAD, with an electrostatic term of ours, relaxed 183 arrangements of a face on 1 cut between the layers of cations, with the inside held, and then 54 whole films. It also relaxed 20 starts made from the forms that like films take at another thickness or strain, in a smaller cell or in a like compound. With steps from PET-MAD, r²SCAN+rVV10 relaxed 10 structures, and this is the lowest. The others ended +0.26, +0.93, +1.28, +1.28, +1.28, +1.32, +1.88, +1.88 and +1.88 eV from it. One that only DFT keeps may have little or no barrier against leaving its phase. No larger cell was searched, and no other phase unless this film or a like one fell into it. Every atom was free, with no symmetry. The other functionals' values are single points on that structure and on its crystal's. By our own marks, a film keeps its phase if at most a twentieth of its middle layers' bonds break, as few are new, and as vectors they lie within 0.35 Å of the crystal's on average. A bond that moves by over 1.2 Å counts as broken.", "known_errors": ["r²SCAN+rVV10's bare surface energies, as means over Wulff shapes, against 17 measured on oxides, nearly all by calorimetry on powders: 28% off on average (our mark is 25%), and 7 are too large in size; the changes between them are 79% off (mark 50%), and 37 of 49 go the right way. This missed our marks. The measurements disagree too: monoclinic ZrO2 has 3.45 J/m² by its heat of solution (Radha et al., 2009), and 1.93 by that of adsorbing water (Drazin and Castro, 2015).", "r²SCAN+rVV10's shifts of the outer atoms, against 18 from diffraction on TiO2, Al2O3, MgO and ZnO: 64% off on average (our mark is 40%), and 12 are too large in size; 16 of 18 have the right sign. This missed our marks.", "The crystals' ionisation energies in HSE06, one-shot or self-consistent, against 9 from photoemission on oxides and GaN: 7% off on average (our mark is 10%), and 3 are too large in size; the changes between them are 71% off (mark 50%), and 24 of 27 go the right way. This missed our marks.", "A search with twice the effort, from another seed, found a lower form, by over 0.02 J/m², in 0 of 40 bare films that keep their phase. The largest gain was 0.00 J/m², or 0% of their mean surface energy.", "The records give the forms so found, but a film with no such start may have missed as much.", "In PBEsol, Quantum ESPRESSO's energies for each area differ from VASP's by 1.1% on average, in 82 of our bare films.", "On average over the 319 of our bare ZrO2 films that had both, one-shot HSE06 differs from self-consistent HSE06 by 0.2% in the energy for each area, +0.05 eV (+0.6%) in the ionisation energy and +0.12 eV (+2.4%) in the gap."], "doubts": ["Some of these results are doubtful; see the notes after them."], "thickness_at_the_crystal's_density_nm": 1.52, "r²SCAN+rVV10_phase": "Of the 36 bonds that its middle has as cut, it has broken 4, and it has made 8 new. As vectors they lie 0.67 Å from the crystal's. The coordination there is 6.5. So it has left its phase, as it was cut. Of the compound's crystals that we calculated, each turned and strained to fit, the nearest to its middle is monoclinic (P2₁/c), with the atoms a root-mean-square 0.16 Å off, and the next is non-polar orthorhombic (Pbcn), at 0.32 Å. That is no close fit.", "energies": {"about": "The film's energy over that of its crystal under the same strain, for the area of its two faces, so it's their mean.", "excess_energy_J_per_m2": {"r²SCAN+rVV10": 1.569, "r²SCAN": 1.354, "PBEsol": 1.171, "LDA": 1.358, "one-shot HSE06": 1.278, "HSE06": 1.266, "spread_as_percent_of_the_main_value": 25}, "the_compound's_usual_phase": "monoclinic (P2₁/c)", "the_film's_energy_over_that_phase's_crystal_meV_per_cation": {"r²SCAN+rVV10": 602.3, "r²SCAN": 532.5, "PBEsol": 505.2, "LDA": 586.1, "one-shot HSE06": 507.5, "HSE06": 506.7}, "its_own_crystal's_part_of_that_meV_per_cation": {"r²SCAN+rVV10": 141.4, "r²SCAN": 134.7, "PBEsol": 161.3, "LDA": 187.3, "one-shot HSE06": 132.2, "HSE06": 134.8}}, "r²SCAN+rVV10_stress": {"about": "The film's stress beyond its crystal's, as the mean of its two faces. It's positive where a face would shrink, and x is along the cell's first axis.", "excess_stress_N_per_m": {"xx": 0.21, "yy": 5.22, "xy": 0.0}, "the_crystal's_own_GPa": {"xx": -1.3, "yy": 2.85, "xy": 0.0}}, "levels_eV": {"the_top's_vacuum_over_the_bottom's": {"r²SCAN+rVV10": -0.01, "r²SCAN": -0.01, "PBEsol": -0.01, "LDA": -0.01, "HSE06": -0.01}, "about_the_edges": "Against the vacuum beside each face. The film's own edges are its last filled and first empty levels, wherever in the film they lie.", "the_film's_own_edges": {"r²SCAN+rVV10": {"top": {"ionisation_energy": 7.66, "electron_affinity": 3.7}, "bottom": {"ionisation_energy": 7.67, "electron_affinity": 3.71}, "gap": 3.96}, "one-shot HSE06": {"top": {"ionisation_energy": 8.39, "electron_affinity": 3.29}, "bottom": {"ionisation_energy": 8.4, "electron_affinity": 3.3}, "gap": 5.1}, "HSE06": {"top": {"ionisation_energy": 8.38, "electron_affinity": 3.38}, "bottom": {"ionisation_energy": 8.39, "electron_affinity": 3.39}, "gap": 5.0}}}, "r²SCAN+rVV10_structure": {"about": "Coordinations are Hoppe's effective ones, with their weighted bond lengths. An anion's charge is Bader's, with its hydrogens'. A face's anions are those down to 1.2 Å under its outer layer of cations.", "space_group_within_0.05_A": "P2_1/c", "its_cut_leaves_two_like_faces": true, "the_crystal": {"coordination": 5.6, "bond_A": 2.098, "bader_charge_e": 2.68, "anions": ["8 O on 3 cations at 2.12 Å, -1.34 e"]}, "layers_of_cations_from_the_top": {"coordination": [5.0, 6.5, 6.5, 6.5, 6.5, 5.0], "bond_A": [2.088, 2.141, 2.144, 2.144, 2.141, 2.089], "bader_charge_e": [2.58, 2.66, 2.67, 2.67, 2.66, 2.58]}, "spacings_between_them_A": [2.228, 2.793, 2.275, 2.794, 2.228], "their_changes_from_the_crystal's_percent": [-12.0, 10.3, -10.2, 10.3, -12.0], "each_face's_anions_and_any_foreign_ones_inside": {"top": ["2 O on 2 cations at 1.98 Å, -1.21 e", "2 O on 4 cations at 2.27 Å, -1.39 e"], "bottom": ["2 O on 2 cations at 1.98 Å, -1.21 e", "2 O on 4 cations at 2.27 Å, -1.39 e"]}, "cell_A": [[5.105, 0.0, 0.0], [0.0, 5.531, 0.0], [0.0, 0.0, 28.4]], "fractional_positions": {"O": "0.0617 0.3790 0.7539; 0.9747 0.8790 0.7539; 0.5119 0.8639 0.6900; 0.5243 0.3640 0.6899; 0.0136 0.3201 0.6656; 0.0225 0.8201 0.6656; 0.4581 0.2802 0.5999; 0.5777 0.7803 0.5999; 0.9535 0.0699 0.5783; 0.0824 0.5700 0.5782; 0.5128 0.0262 0.5093; 0.5228 0.5262 0.5093; 0.0128 0.4803 0.4908; 0.0227 0.9803 0.4908; 0.4530 0.4365 0.4218; 0.5822 0.9366 0.4218; 0.9578 0.2269 0.4001; 0.0777 0.7270 0.4001; 0.5130 0.1864 0.3345; 0.5223 0.6863 0.3345; 0.0117 0.6435 0.3100; 0.0235 0.1435 0.3100; 0.5598 0.1285 0.2461; 0.4753 0.6285 0.2461", "Zr": "0.8417 0.5959 0.7169; 0.1946 0.0959 0.7169; 0.7166 0.0875 0.6384; 0.3195 0.5874 0.6384; 0.2216 0.2574 0.5401; 0.8141 0.7574 0.5401; 0.3139 0.7491 0.4600; 0.7214 0.2492 0.4600; 0.8190 0.9199 0.3616; 0.2163 0.4199 0.3616; 0.3410 0.9106 0.2832; 0.6942 0.4106 0.2832"}}, "notes_on_the_results": {"doubts": ["ZrO2's free Pbcn crystal isn't quite a minimum in r²SCAN+rVV10. ", "This film has left the phase that it was cut from, so its values are those of what it became, and its energy for each area isn't that phase's surface energy. "]}, "run_times": ["a crystal's r²SCAN+rVV10 relaxation in VASP, with steps from PET-MAD, 11 runs (12 to 24 atoms): 274 to 1,537 s each on 16 vCPUs (AMD EPYC, Intel Xeon).", "a search of the faces with the learned potential PET-MAD, 2 runs (36 atoms): 142 to 200 s each on 16 vCPUs (Intel Xeon).", "a film's r²SCAN+rVV10 relaxation in VASP, with steps from PET-MAD, 18 runs (36 atoms): 458 to 2,281 s each on 16 vCPUs (AMD EPYC, Intel Xeon).", "relaxations with the learned potential PET-MAD, 4 runs (36 atoms): 50 to 85 s each on 8 vCPUs (AMD EPYC, Intel Xeon).", "a film's single points in VASP, in r²SCAN+rVV10, r²SCAN, PBEsol and the LDA, with Bader's charges by critic2 (36 atoms): 590 s on 16 vCPUs (AMD EPYC).", "a film's one-shot HSE06 single point in VASP, after one in r²SCAN+rVV10 (36 atoms): 336 s on 16 vCPUs (AMD EPYC).", "a film's HSE06 single point in VASP, after one in r²SCAN+rVV10 (36 atoms): 1,799 s on 32 vCPUs (Intel Xeon).", "a crystal's single points in VASP, in r²SCAN+rVV10, r²SCAN, PBEsol and the LDA, with Bader's charges by critic2, 2 runs (12 atoms): 184 to 203 s each on 8 vCPUs (AMD EPYC, Intel Xeon).", "a crystal's one-shot HSE06 single point in VASP, after one in r²SCAN+rVV10, 4 runs (12 atoms): 118 to 199 s each on 8 vCPUs (AMD EPYC, Intel Xeon).", "a crystal's HSE06 single point in VASP, after one in r²SCAN+rVV10, 2 runs (12 atoms): 624 to 661 s each on 16 vCPUs (AMD EPYC).", "a crystal's single points in VASP, in r²SCAN+rVV10, r²SCAN, PBEsol and the LDA, with Bader's charges by critic2, 2 runs (12 atoms): 179 to 256 s each on 16 vCPUs (AMD EPYC).", "a crystal's HSE06 single point in VASP, after one in r²SCAN+rVV10, 2 runs (12 atoms): 838 to 1,148 s each on 32 vCPUs (AMD EPYC).", "a crystal's r²SCAN+rVV10 relaxation in VASP, with steps from PET-MAD, 2 runs (12 atoms): 330 to 446 s each on 8 vCPUs (Intel Xeon)."]}